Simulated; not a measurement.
{"formula": "Zr3CuO", "space_group": "Cmcm", "property": "orbital make-up of the electronic states", "method": {"name": "r²SCAN, with Löwdin's projections of the states", "program": "our DFT code", "known_error": "In our tests on 61 crystals, our DFT code and VASP agreed within 0.05 eV on a centre and 1 point on a share nine times in ten, but another choice of orbitals often changes a share by 10 to 60% of itself, and typically moves a centre by 0.1 eV, or by 0.3 for an early metal's d and 0.7 for a metal's p."}, "notes": ["Our DFT code projects the states on free atoms' orbitals, made orthogonal by Löwdin's method, and our own script averages over energy, so counts and shares are approximate.", "A shell's centre is the mean energy of the middle 80% of its filled states, over all its element's atoms, and its marks are the means around their 10% and 90% points. Its count includes its share of the bonds, so a formally empty shell has one too.", "What a shell has below the lowest energy that is counted, as in the 2s bands of N, O and F, is left out, so its count can be short.", "Energies are from the Fermi level, and states are counted down to −12 eV. A shell may have gaps between its marks, so its centre is a mean and needn't be a level. Weight in a distant band can pull a mark far out, and the centre too.", "Densities of states are of both spins, and are converged to about 5%, except beside narrow peaks and in dips. Those at the Fermi level are averaged over about 0.1 eV, so beside a steep edge they take in its tail.", "The rest of the states lies in shells that aren't named, such as most elements' outer s, or in no orbital, as between the atoms. Most metals' empty p shells aren't projected on, so their neighbours' counts and shares take in part of that weight.", "The remaining notes are on the crystal's structure and ground state.", "r²SCAN binds monovalent Cu in oxides too weakly against divalent Cu and the metal, by about 0.1 eV for each Cu atom in our test against measurement. So it makes Cu₂O unstable against CuO and Cu, though the real one is stable."], "structure": {"cell": {"a": 3.366, "b": 11.081, "c": 8.811}, "sites": [["Zr", "4c", 0, 0.059, 0.25], ["Zr", "8f", 0, 0.3686, 0.054], ["Cu", "4c", 0, 0.751, 0.25], ["O", "4a", 0, 0, 0]], "relaxed_in": "r²SCAN", "starting_structure": "a calculated one from the Alexandria database"}, "values": {"filled_shells": {"Zr 4d": {"electrons_per_atom": 3.0, "centre_eV": -2.01, "lower_mark_eV": -6.1, "upper_mark_eV": -0.3}, "Cu 3d": {"electrons_per_atom": 9.6, "centre_eV": -3.67, "lower_mark_eV": -3.9, "upper_mark_eV": -2.9}, "O 2p": {"electrons_per_atom": 4.8, "centre_eV": -7.27, "lower_mark_eV": -7.7, "upper_mark_eV": -5.9}}, "states_at_the_fermi_level_per_eV_per_atom": 0.74, "mean_states_per_eV_per_atom_in_ranges_from_the_fermi_level": {"−1.5 to 0 eV": 0.7, "−0.3 to 0 eV": 0.71, "0 to 0.3 eV": 0.81, "0 to 1.5 eV": 0.65}, "shares_at_the_fermi_level_percent": {"Zr 4d": 79, "Cu 3d": 5, "O 2p": 1, "the rest": 15}, "states_at_the_fermi_level_per_eV_per_atom_of_its_element": {"Zr 4d": 0.97, "Cu 3d": 0.2, "O 2p": 0.041}}, "ground_state": {"method": "r²SCAN", "program": "our DFT code", "energy_above_hull_meV_per_atom": 8, "magnetic_order": "none"}, "notes_on_the_results": {"notes": ["Within 1.5 eV of the Fermi level the density of states, per eV and atom and averaged over about 0.1 eV, is highest (1.04) at −1.10 eV. It stays above half of that from −2.28 to −0.88 eV. Within 1.5 eV of the Fermi level it is lowest (0.49) at −0.75 eV."]}, "run_times": {"this_property": ["Our DFT code, r²SCAN single point with density of states (10 atoms, 484 k-points, 3,200-point k-mesh for the density of states): 36 s on 16 vCPUs (AMD EPYC)."]}}